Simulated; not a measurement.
{"formula": "Pt6Cu5In", "space_group": "P2/m", "property": "plasma frequency and Fermi velocity", "method": {"name": "r²SCAN", "program": "The DFT code and BoltzTraP2 26.3.1", "known_error": "In our tests on 28 metals, its plasma frequencies missed the measured ones by 13% in the median and were mostly too high, most of all in the magnets Fe and FeSn, at 1.7 and 2.6 times the measured."}, "notes": ["BoltzTraP2 interpolated the bands from 14356 irreducible k-points. The sums over the Fermi surface are at 300 K, without spin–orbit coupling. The plasma frequency is Drude's, unscreened. All electrons are taken to have one mean free path λ, which isn't calculated. Correlations that make electrons heavier are left out."], "values": {"plasma_frequency_eV": 6.06, "rms_fermi_velocity_1e5_m_per_s": 6.96, "resistivity_times_mean_free_path_1e-16_ohm_m2": 9.8, "lowest_plasma_frequency_eV": 5.85, "highest_plasma_frequency_eV": 6.3, "resistivity_times_mean_free_path_along_best_axis_1e-16_ohm_m2": 9.11, "resistivity_times_mean_free_path_along_worst_axis_1e-16_ohm_m2": 10.8}, "structure": {"cell": {"a": 4.561, "b": 5.614, "c": 6.646, "beta": 95.3}, "sites": [["Pt", "2i", 0, 0.2419, 0], ["Pt", "4o", 0.3251, 0.2457, 0.6586], ["Cu", "1d", 0.5, 0, 0], ["Cu", "2m", 0.173, 0, 0.3286], ["Cu", "2n", 0.1642, 0.5, 0.3365], ["In", "1e", 0.5, 0.5, 0]], "relaxed_in": "r²SCAN", "starting_structure": "a calculated one from the Alexandria database"}, "ground_state": {"method": "r²SCAN", "program": "dft", "energy_above_hull_meV_per_atom": 19, "magnetic_order": "none"}, "notes_on_the_results": {"notes": ["The plasma frequency is 6.30 eV at 7° from a, 6.02 along b and 5.85 at 7° from the normal to the ab plane, with a root mean square of 6.06. On their own k-mesh, these sums have 0.41 states per eV and atom at the Fermi level.", "The resistivity times λ is 9.11 × 10⁻¹⁶ Ω m² at 26° from a, 9.67 along b and 10.8 at 5° from [101], with a harmonic mean of 9.80."]}, "run_times": {"this_property": ["r²SCAN single point with band energies, 42 runs (12 atoms, 280 k-points): from 18 s (bands at 344 k-points) to 48 s (bands at 756 k-points) on 16 vCPUs (AMD EPYC), summing to 22 min.", "BoltzTraP2, band interpolation and Boltzmann transport, 4 runs (12 atoms, 10 bands): from 9 s (128 irreducible k-points) to 38 s (2,559 irreducible k-points) on 4 vCPUs (Intel Xeon), summing to 75 s.", "BoltzTraP2, band interpolation and Boltzmann transport, 2 runs (12 atoms, 10 bands): 2.0 min (6,924 irreducible k-points) and 14 min (14,356 irreducible k-points) on 32 vCPUs.", "Together these used 14 vCPU-hours."]}}